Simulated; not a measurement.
{"formula": "Y4PTe3", "space_group": "I4/mmm", "property": "orbital make-up of the electronic states", "method": {"name": "r²SCAN+rVV10, with Löwdin's projections of the states", "program": "our DFT code", "known_error": "In our tests on 61 crystals, our DFT code and VASP agreed within 0.05 eV on a centre and 1 point on a share nine times in ten, but another choice of orbitals often changes a share by 10 to 60% of itself, and typically moves a centre by 0.1 eV, or by 0.3 for an early metal's d and 0.7 for a metal's p."}, "notes": ["Our DFT code projects the states on free atoms' orbitals, made orthogonal by Löwdin's method, and our own script averages over energy, so counts and shares are approximate.", "A shell's centre is the mean energy of the middle 80% of its filled states, over all its element's atoms, and its marks are the means around their 10% and 90% points. Its count includes its share of the bonds, so a formally empty shell has one too.", "Energies are from the Fermi level, and states are counted down to −17 eV. A shell may have gaps between its marks, so its centre is a mean and needn't be a level. Weight in a distant band can pull a mark far out, and the centre too.", "Densities of states are of both spins, and are converged to about 5%, except beside narrow peaks and in dips. Those at the Fermi level are averaged over about 0.1 eV, so beside a steep edge they take in its tail.", "The rest of the states lies in shells that aren't named, such as most elements' outer s, or in no orbital, as between the atoms. Most metals' empty p shells aren't projected on, so their neighbours' counts and shares take in part of that weight.", "The d shell of Y is wide enough to take in part of the neighbours' states, so its weight in the filled states and at the Fermi level can be too high.", "These states are calculated without spin–orbit coupling, which would split Te 5p."], "structure": {"cell": {"a": 6.017, "c": 12.168}, "sites": [["Y", "4c", 0, 0.5, 0], ["Y", "4e", 0, 0, 0.2215], ["P", "2a", 0, 0, 0], ["Te", "2b", 0, 0, 0.5], ["Te", "4d", 0, 0.5, 0.25]], "relaxed_in": "r²SCAN+rVV10", "starting_structure": "a calculated one from the Alexandria database"}, "values": {"filled_shells": {"Y 4d": {"electrons_per_atom": 2.2, "centre_eV": null, "lower_mark_eV": null, "upper_mark_eV": -0.3}, "P 3p": {"electrons_per_atom": 4.0, "centre_eV": -3.33, "lower_mark_eV": -4.5, "upper_mark_eV": -2.8}, "Te 5s": {"electrons_per_atom": 1.6, "centre_eV": -12.93, "lower_mark_eV": -13.3, "upper_mark_eV": -12.5}, "Te 5p": {"electrons_per_atom": 4.5, "centre_eV": -4.59, "lower_mark_eV": -5.8, "upper_mark_eV": -3.4}}, "states_at_the_fermi_level_per_eV_per_atom": 0.39, "mean_states_per_eV_per_atom_in_ranges_from_the_fermi_level": {"−1.5 to 0 eV": 0.25, "−0.3 to 0 eV": 0.39, "0 to 0.3 eV": 0.4, "0 to 1.5 eV": 0.74}, "shares_at_the_fermi_level_percent": {"Y 4d": 85, "Te 5p": 6, "P 3p": 2, "Te 5s": 1, "the rest": 7}, "states_at_the_fermi_level_per_eV_per_atom_of_its_element": {"Y 4d": 0.66, "P 3p": 0.061, "Te 5s": 0.006, "Te 5p": 0.059}}, "ground_state": {"method": "r²SCAN+rVV10", "program": "our DFT code", "energy_above_hull_meV_per_atom": 79, "magnetic_order": "none"}, "notes_on_the_results": {"notes": ["Part of Y 4d lies far down, among the s bands, which pull its lower mark down to −9.3 eV, and can pull its centre too, which comes out at −3.44 eV, so neither is given as a value.", "Within 1.5 eV of the Fermi level the density of states, per eV and atom and averaged over about 0.1 eV, is highest (1.12) at the upper end of that range. Within 1.5 eV of the Fermi level it is lowest (0.046) at the lower end of that range."]}, "run_times": {"this_property": ["Our DFT code, r²SCAN+rVV10 single point with density of states (8 atoms, 7×7×7 k-mesh, 12×12×12 k-mesh for the density of states): 16 s on 16 vCPUs (AMD EPYC)."]}}